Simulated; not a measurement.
{"formula": "C14H12N2O3S", "space_group": "P-1", "property": "electric field gradients and quadrupole couplings", "method": {"name": "r²SCAN+rVV10", "program": "dft", "known_error": "In our tests on 74 crystals, 83 quadrupole couplings of various elements lay typically 10% from the measured ones, and within 25% four times in five, though small ones can be far off."}, "notes": ["The gradients are for atoms at rest. Vzz is the tensor's principal value of largest size. A coupling is the size of eQVzz/h, for the isotope's tabulated quadrupole moment Q (Stone, IAEA, INDC(NDS)-0833, 2021). A site's number counts its element's sites in the structure's order.", "Our tests had no ²H, and no ¹⁴N in a molecule. Where water or a CH₃, NH₃ or NH₄ group turns, a measured coupling is an average, and can be far smaller.", "The remaining notes are on the crystal's structure and ground state.", "In a crystal of molecules, the gap in r²SCAN+rVV10 was typically 35 to 45% narrower than by G₀W₀ in our tests."], "values": {"sites": {"C1": {"Vzz_1e21_V_per_m2": 2.91, "asymmetry": 0.02}, "C2": {"Vzz_1e21_V_per_m2": 2.62, "asymmetry": 0.1}, "C3": {"Vzz_1e21_V_per_m2": -3.21, "asymmetry": 0.03}, "C4": {"Vzz_1e21_V_per_m2": 1.51, "asymmetry": 0.39}, "C5": {"Vzz_1e21_V_per_m2": 3.64, "asymmetry": 0.15}, "C6": {"Vzz_1e21_V_per_m2": -1.64, "asymmetry": 0.48}, "C7": {"Vzz_1e21_V_per_m2": 3.08, "asymmetry": 0.21}, "C8": {"Vzz_1e21_V_per_m2": 2.88, "asymmetry": 0.04}, "C9": {"Vzz_1e21_V_per_m2": 3.29, "asymmetry": 0.23}, "C10": {"Vzz_1e21_V_per_m2": -2.13, "asymmetry": 0.45}, "C11": {"Vzz_1e21_V_per_m2": -2.97, "asymmetry": 0.49}, "C12": {"Vzz_1e21_V_per_m2": 1.51, "asymmetry": 0.6}, "C13": {"Vzz_1e21_V_per_m2": -2.64, "asymmetry": 0.13}, "C14": {"Vzz_1e21_V_per_m2": 0.87, "asymmetry": 0.78}, "H1": {"Vzz_1e21_V_per_m2": 2.96, "asymmetry": 0.08, "isotope": "2H", "quadrupole_coupling_size_MHz": 0.205, "highest_NQR_line_MHz": 0.158}, "H2": {"Vzz_1e21_V_per_m2": 2.89, "asymmetry": 0.06, "isotope": "2H", "quadrupole_coupling_size_MHz": 0.2, "highest_NQR_line_MHz": 0.153}, "H3": {"Vzz_1e21_V_per_m2": 2.73, "asymmetry": 0.18, "isotope": "2H", "quadrupole_coupling_size_MHz": 0.189, "highest_NQR_line_MHz": 0.15}, "H4": {"Vzz_1e21_V_per_m2": 2.86, "asymmetry": 0.07, "isotope": "2H", "quadrupole_coupling_size_MHz": 0.198, "highest_NQR_line_MHz": 0.152}, "H5": {"Vzz_1e21_V_per_m2": 2.81, "asymmetry": 0.07, "isotope": "2H", "quadrupole_coupling_size_MHz": 0.194, "highest_NQR_line_MHz": 0.149}, "H6": {"Vzz_1e21_V_per_m2": 2.85, "asymmetry": 0.07, "isotope": "2H", "quadrupole_coupling_size_MHz": 0.197, "highest_NQR_line_MHz": 0.151}, "H7": {"Vzz_1e21_V_per_m2": 2.88, "asymmetry": 0.04, "isotope": "2H", "quadrupole_coupling_size_MHz": 0.199, "highest_NQR_line_MHz": 0.151}, "H8": {"Vzz_1e21_V_per_m2": 2.72, "asymmetry": 0.03, "isotope": "2H", "quadrupole_coupling_size_MHz": 0.188, "highest_NQR_line_MHz": 0.142}, "H9": {"Vzz_1e21_V_per_m2": 2.8, "asymmetry": 0.03, "isotope": "2H", "quadrupole_coupling_size_MHz": 0.194, "highest_NQR_line_MHz": 0.147}, "H10": {"Vzz_1e21_V_per_m2": 2.88, "asymmetry": 0.09, "isotope": "2H", "quadrupole_coupling_size_MHz": 0.199, "highest_NQR_line_MHz": 0.154}, "H11": {"Vzz_1e21_V_per_m2": 2.75, "asymmetry": 0.03, "isotope": "2H", "quadrupole_coupling_size_MHz": 0.19, "highest_NQR_line_MHz": 0.144}, "H12": {"Vzz_1e21_V_per_m2": 2.97, "asymmetry": 0.09, "isotope": "2H", "quadrupole_coupling_size_MHz": 0.205, "highest_NQR_line_MHz": 0.158}, "O1": {"Vzz_1e21_V_per_m2": 14.7, "asymmetry": 0.58, "isotope": "17O", "quadrupole_coupling_size_MHz": 9.12, "highest_NQR_line_MHz": 2.59}, "O2": {"Vzz_1e21_V_per_m2": 11.2, "asymmetry": 0.25, "isotope": "17O", "quadrupole_coupling_size_MHz": 6.96, "highest_NQR_line_MHz": 2.06}, "O3": {"Vzz_1e21_V_per_m2": 11.4, "asymmetry": 0.22, "isotope": "17O", "quadrupole_coupling_size_MHz": 7.07, "highest_NQR_line_MHz": 2.1}, "N1": {"Vzz_1e21_V_per_m2": -6.87, "asymmetry": 0.18, "Vzz_axis": "at 51° to its shortest bond (to C)", "isotope": "14N", "quadrupole_coupling_size_MHz": 3.4, "highest_NQR_line_MHz": 2.7}, "N2": {"Vzz_1e21_V_per_m2": -7.05, "asymmetry": 0.21, "Vzz_axis": "at 82° to its shortest bond (to C)", "isotope": "14N", "quadrupole_coupling_size_MHz": 3.49, "highest_NQR_line_MHz": 2.79}, "S": {"Vzz_1e21_V_per_m2": 7.79, "asymmetry": 0.03, "isotope": "33S", "quadrupole_coupling_size_MHz": 13.1, "highest_NQR_line_MHz": 6.54}}}, "structure": {"cell": {"a": 4.864, "b": 11.148, "c": 11.802, "alpha": 75.4, "beta": 80.01, "gamma": 80.44}, "sites": [["C", "2i", 0.0118, 0.4627, 0.3108], ["C", "2i", 0.0132, 0.5836, 0.1107], ["C", "2i", 0.0496, 0.8996, 0.7235], ["C", "2i", 0.0566, 0.8499, 0.8439], ["C", "2i", 0.1327, 0.4828, 0.1922], ["C", "2i", 0.2007, 0.0007, 0.6706], ["C", "2i", 0.2193, 0.3369, 0.8543], ["C", "2i", 0.2095, 0.8973, 0.9089], ["C", "2i", 0.2176, 0.458, 0.6521], ["C", "2i", 0.3324, 0.3586, 0.7352], ["C", "2i", 0.3542, 0.0458, 0.7379], ["C", "2i", 0.3646, 0.9962, 0.8574], ["C", "2i", 0.3836, 0.1546, 0.55], ["C", "2i", 0.3867, 0.3985, 0.155], ["H", "2i", 0.0635, 0.2268, 0.1137], ["H", "2i", 0.0955, 0.3832, 0.3749], ["H", "2i", 0.1059, 0.1012, 0.419], ["H", "2i", 0.1038, 0.5995, 0.0183], ["H", "2i", 0.2045, 0.856, 1.0028], ["H", "2i", 0.3125, 0.2594, 0.9177], ["H", "2i", 0.3063, 0.474, 0.5598], ["H", "2i", 0.3833, 0.3032, 0.2079], ["H", "2i", 0.4036, 0.3976, 0.0617], ["H", "2i", 0.4496, 0.2245, 0.4727], ["H", "2i", 0.4219, 0.5693, 0.8328], ["H", "2i", 0.4877, 0.0316, 0.9066], ["O", "2i", 0.098, 0.1492, 0.3356], ["O", "2i", 0.2275, 0.8021, 0.2152], ["O", "2i", 0.2419, 0.6805, 0.4243], ["N", "2i", 0.2231, 0.0705, 0.555], ["N", "2i", 0.4757, 0.1444, 0.6568], ["S", "2i", 0.3789, 0.7417, 0.3121]], "relaxed_in": "r²SCAN+rVV10", "starting_structure": "a measured one from the Crystallography Open Database"}, "ground_state": {"method": "r²SCAN+rVV10", "program": "dft", "energy_above_hull_meV_per_atom": 237, "magnetic_order": "none"}, "notes_on_the_results": {"notes": ["By Löwdin's projections, N1's p orbital along the axis of Vzz holds 1.53 electrons, and the two across it 1.19 each on average; N2's p orbital along the axis of Vzz holds 1.57 electrons, and the two across it 1.23 each on average. These counts move charge from anions to cations, so they compare only between sites with like neighbours, and to about 0.03 electron. In our tests such counts followed large changes of a gradient, but not always those of about 10%."]}, "run_times": {"this_property": ["r²SCAN+rVV10 single point with electric field gradients (64 atoms, 72 k-points): 35 s on 16 vCPUs (Intel Xeon).", "r²SCAN+rVV10 single point (64 atoms, 72 k-points): 84 s on 16 vCPUs (Intel Xeon).", "Together these used 32 vCPU-minutes."]}}